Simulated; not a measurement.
{"formula": "CsBrO3", "space_group": "R3m", "property": "band gap", "method": {"name": "HSE06, without phonons or spin–orbit coupling, but for the values that name the coupling", "program": "dft"}, "notes": ["Coordinates of k are in the reciprocal axes of the conventional cell."], "structure": {"cell": {"a": 6.514, "c": 8.23}, "sites": [["Cs", "3a", 0, 0, 0], ["Br", "3a", 0, 0, 0.468], ["O", "9b", 0.1344, 0.8656, 0.3848]], "relaxed_in": "r²SCAN", "starting_structure": "a calculated one from the Materials Project"}, "values": {"band_gap_eV": 5.63, "gap_type": "direct", "valence_top_at": "zone-boundary point k = (0, 0, 1.5)", "conduction_bottom_at": "zone-boundary point k = (0, 0, 1.5)", "least_direct_gap_eV": 5.63, "band_gap_with_spin_orbit_eV": 5.55}, "ground_state": {"method": "r²SCAN", "program": "dft", "energy_above_hull_meV_per_atom": 135, "band_gap_eV": 4.59, "magnetic_order": "none"}, "notes_on_the_results": {"notes": ["The gap with spin–orbit coupling is HSE06's, less the 0.08 eV that the coupling takes from the gap in r²SCAN on this structure."], "on_the_method": {"known_error": "In our tests on crystals other than halides to which it gave 4 to 6 eV, HSE06 missed 14 measured band gaps by 0.4 eV on average, nearly always too narrow, and 28 edges of absorption by as much, either way."}}, "run_times": {"this_property": ["HSE06 single point with band energies (5 atoms, 54 k-points, bands at 2 k-points): 9 s on 16 vCPUs (AMD EPYC).", "r²SCAN+SOC single point with band energies (5 atoms, 108 k-points, with a search for the band edges over many further k-points): 9 s on 16 vCPUs (AMD EPYC).", "Together these used 4.8 vCPU-minutes.", "Of these, the runs added for a study of the band edges with spin–orbit coupling (methods run: r²SCAN+SOC) used 2.4 vCPU-minutes.", "A calculation may also rest on runs that weren't added for it."]}}